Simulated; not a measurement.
{"formula": "CoPt9Zn2", "space_group": "P4/mmm", "property": "electric field gradients and quadrupole couplings", "method": {"name": "r²SCAN", "program": "dft", "known_error": "These runs use the DFT code's usual PAW data, as the ground state did."}, "notes": ["The gradients are for atoms at rest. Vzz is the tensor's principal value of largest size. A coupling is the size of eQVzz/h, for the isotope's tabulated quadrupole moment Q (Stone, IAEA, INDC(NDS)-0833, 2021). A site's number counts its element's sites in the structure's order.", "Spin–orbit coupling is left out, which can move the gradients at and beside Pt. In our tests it moved some heavy elements' by next to nothing, and Bi's in Bi₂Se₃ by over half.", "The gradients are those of the magnetic state, whose order, uneven filling of the orbitals or slight distortion can give a site a gradient or an asymmetry that the structure's symmetry forbids. Where it makes a site's atoms differ, the largest is given. An NQR line leaves out the hyperfine field of that order, which would split it.", "The remaining notes are on the crystal's structure and ground state.", "r²SCAN can give a metal moments that are too large, or that the real one lacks, and can choose the wrong order."], "caution": "Some of these results are doubtful; see the notes after them.", "values": {"sites": {"Co": {"Vzz_1e21_V_per_m2": -2.9, "asymmetry": 0.0, "isotope": "59Co", "quadrupole_coupling_size_MHz": 29.4, "highest_NQR_line_MHz": 6.3}, "Pt1": {"Vzz_1e21_V_per_m2": -9.07, "asymmetry": 0.0, "Vzz_axis": "along c"}, "Pt2": {"Vzz_1e21_V_per_m2": -7.48, "asymmetry": 0.04, "Vzz_axis": "at right angles to c"}, "Pt3": {"Vzz_1e21_V_per_m2": -7.95, "asymmetry": 0.0, "Vzz_axis": "along c"}, "Pt4": {"Vzz_1e21_V_per_m2": -7.7, "asymmetry": 0.1, "Vzz_axis": "at right angles to c"}, "Zn": {"Vzz_1e21_V_per_m2": 0.11, "asymmetry": 0.0, "isotope": "67Zn", "quadrupole_coupling_size_MHz": 0.314, "highest_NQR_line_MHz": 0.094}}}, "structure": {"cell": {"a": 3.883, "c": 11.658}, "sites": [["Co", "1a", 0, 0, 0], ["Pt", "1c", 0.5, 0.5, 0], ["Pt", "2e", 0, 0.5, 0.5], ["Pt", "2h", 0.5, 0.5, 0.332], ["Pt", "4i", 0, 0.5, 0.1643], ["Zn", "2g", 0, 0, 0.3339]], "relaxed_in": "r²SCAN", "starting_structure": "a calculated one from the Alexandria database"}, "ground_state": {"method": "r²SCAN", "program": "dft", "energy_above_hull_meV_per_atom": 0, "magnetic_order": "antiferromagnetic"}, "notes_on_the_results": {"notes": ["At Pt1, a coarser mesh of k-points changes the gradient by 7%.", "By Löwdin's projections in the DFT code, Pt1's d orbitals hold 8.99 electrons, and dxy + dx²−y² − (dxz + dyz)/2 − dz² is +0.07, with z along the axis of Vzz; Pt3's d orbitals hold 9.06 electrons, and dxy + dx²−y² − (dxz + dyz)/2 − dz² is +0.12, with z along the axis of Vzz; Pt4's d orbitals hold 9.01 electrons, and dxy + dx²−y² − (dxz + dyz)/2 − dz² is +0.09, with z along the axis of Vzz. These counts move charge from anions to cations, so they compare only between sites with like neighbours, and to about 0.03 electron. A positive imbalance makes Vzz more positive, but uneven p orbitals, which aren't counted, often outweigh it.", "The gradient at Pt1, Pt2, Pt3 and Pt4 is what is left of large parts that cancel.", "At Co and Zn, a coarser mesh of k-points may change the gradient by up to a quarter, or by 0.04 × 10²¹ V/m² where it is small.", "We haven't compared a gradient at Pt1, Pt2, Pt3 and Pt4 with measurement, so the known error doesn't cover it."]}, "run_times": {"this_property": ["r²SCAN single point with electric field gradients (24 atoms, 512 k-points, spin-polarised): 4.8 min on 16 vCPUs (Intel Xeon).", "r²SCAN single point with electric field gradients on a coarser k-mesh as a check (24 atoms, 243 k-points, spin-polarised): 3.3 min on 16 vCPUs (Intel Xeon).", "r²SCAN single point (24 atoms, 243 k-points, spin-polarised): 1.9 min on 16 vCPUs (Intel Xeon).", "Together these used 2.7 vCPU-hours."]}}